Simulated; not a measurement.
{"formula": "Sr3Ge3Si", "space_group": "C2/m", "property": "plasma frequency and Fermi velocity", "method": {"name": "r²SCAN", "program": "The DFT code and BoltzTraP2 26.3.1", "known_error": "In our tests on 28 metals, its plasma frequencies missed the measured ones by 13% in the median and were mostly too high, most of all in the magnets Fe and FeSn, at 1.7 and 2.6 times the measured."}, "notes": ["BoltzTraP2 interpolated the bands from 1178 irreducible k-points. The sums over the Fermi surface are at 300 K, without spin–orbit coupling. The plasma frequency is Drude's, unscreened. All electrons are taken to have one mean free path λ, which isn't calculated. Correlations that make electrons heavier are left out."], "structure": {"cell": {"a": 11.667, "b": 4.765, "c": 14.275, "beta": 110.42}, "sites": [["Sr", "4i", 0.019, 0, 0.3843], ["Sr", "4i", 0.1033, 0, 0.9213], ["Sr", "4i", 0.237, 0, 0.2323], ["Ge", "4i", 0.3141, 0, 0.459], ["Ge", "4i", 0.3979, 0, 0.9231], ["Ge", "4i", 0.4709, 0, 0.7676], ["Si", "4i", 0.2684, 0, 0.6163]], "relaxed_in": "r²SCAN", "starting_structure": "a calculated one from the Alexandria database"}, "values": {"plasma_frequency_eV": 2.33, "rms_fermi_velocity_1e5_m_per_s": 3.91, "resistivity_times_mean_free_path_1e-16_ohm_m2": 40.1, "lowest_plasma_frequency_eV": 1.15, "highest_plasma_frequency_eV": 3.5, "resistivity_times_mean_free_path_along_best_axis_1e-16_ohm_m2": 19.7, "resistivity_times_mean_free_path_along_worst_axis_1e-16_ohm_m2": 116}, "ground_state": {"method": "r²SCAN", "program": "dft", "energy_above_hull_meV_per_atom": 76, "magnetic_order": "none"}, "notes_on_the_results": {"notes": ["The plasma frequency is 3.50 eV along b, 1.64 at 8° from the normal to the ab plane and 1.15 at 8° from a, with a root mean square of 2.33. On their own k-mesh, these sums have 0.36 states per eV and atom at the Fermi level.", "The resistivity times λ is 19.7 × 10⁻¹⁶ Ω m² along b, 65.1 at 5° from the normal to the ab plane and 116 at 5° from a, with a harmonic mean of 40.1."]}, "run_times": {"this_property": ["r²SCAN single point with band energies, 7 runs (14 atoms, 144 k-points): from 13 s (bands at 69 k-points) to 55 s (bands at 320 k-points) on 16 vCPUs (AMD EPYC), summing to 4.0 min.", "BoltzTraP2, band interpolation and Boltzmann transport, 4 runs (14 atoms, 5 bands): from 2 s (69 irreducible k-points) to 7 s (1,178 irreducible k-points) on 4 vCPUs (AMD EPYC), summing to 14 s.", "Together these used 64 vCPU-minutes."]}}